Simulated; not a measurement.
{"formula": "Pb(OH)I", "space_group": "Pnma", "property": "Seebeck coefficient against doping and temperature", "of": {"carriers": "electrons"}, "method": {"name": "Boltzmann equation at a constant relaxation time, on HSE06's bands with spin–orbit coupling, as our own script fitted them to its levels and r²SCAN's", "program": "The DFT code and BoltzTraP2 26.3.1", "known_error": "In our only tests with gaps over 1 eV in r²SCAN, on three oxides and TiCoSb, whose gaps reach 2.2 eV, it fell short of all 14 measured coefficients, typically by a third. Our checks add no k-points between the lines that a note describes, so a value can occasionally be off by several times what they show, above all where many bands cross near an edge, as in a supercell."}, "notes": ["Each mass is that of one parabolic band with as many electrons and the same conductivity or Seebeck coefficient.", "The values without an axis are for grains of all orientations side by side.", "While one sign of carrier conducts, the coefficient depends on how the relaxation time changes with energy, and not on its length. The second set of values has scattering in proportion to the density of states, which in doped crystals missed measurements by more, nearly always falling short, and sometimes had the wrong sign.", "The highest power factor is sought among the dopings of 10¹⁷ to 10²¹ per cm³ that give the coefficient the carriers' own sign, and leave the Fermi level within 0.5 eV of the gap.", "Doping only moves the Fermi level in the static crystal's bands, which is crude at 10²¹ per cm³. Phonon drag and polarons are left out, and whether the crystal can be so doped or so heated isn't calculated.", "The remaining notes are on the crystal's structure and ground state.", "The gap in r²SCAN is typically 20 to 30% too narrow, by our tests.", "With spin–orbit coupling a gap in r²SCAN is usually too narrow, so it needn't be nearer the real one than the gap without."], "structure": {"cell": {"a": 7.915, "b": 4.233, "c": 10.557}, "sites": [["Pb", "4c", 0.1803, 0.25, 0.0794], ["O", "4c", 0.3858, 0.25, 0.4656], ["H", "4c", 0.3146, 0.25, 0.3911], ["I", "4c", 0.4483, 0.25, 0.8189]], "relaxed_in": "r²SCAN", "starting_structure": "a measured one from the Crystallography Open Database"}, "values": {"net_doping_per_cm3": [1e+18, 1e+19, 1e+20, 1e+21], "seebeck_coefficient_microvolt_per_K": {"300 K": [-583, -386, -202, -63], "600 K": [-679, -481, -286, -108], "900 K": [-724, -525, -328, -138]}, "seebeck_coefficient_with_scattering_by_density_of_states_microvolt_per_K": {"300 K": [-511, -315, -134, -16], "600 K": [-610, -412, -219, -57], "900 K": [-667, -469, -273, -95]}, "seebeck_coefficient_by_axis_microvolt_per_K": {"a": {"300 K": [-574, -378, -194, -41], "600 K": [-667, -469, -274, -101], "900 K": [-720, -521, -325, -142]}, "b": {"300 K": [-594, -398, -213, -67], "600 K": [-685, -487, -291, -106], "900 K": [-724, -526, -328, -134]}, "c": {"300 K": [-576, -379, -194, -67], "600 K": [-676, -478, -284, -112], "900 K": [-725, -526, -330, -141]}}, "conductivity_over_relaxation_time_1e18_per_ohm_m_s": {"300 K": [0.039, 0.39, 3.8, 28], "600 K": [0.03, 0.3, 2.9, 23], "900 K": [0.023, 0.23, 2.3, 19]}, "conductivity_over_relaxation_time_by_axis_1e18_per_ohm_m_s": {"a": {"300 K": [0.022, 0.22, 2.1, 13], "600 K": [0.015, 0.15, 1.5, 10], "900 K": [0.011, 0.11, 1.1, 8.8]}, "b": {"300 K": [0.048, 0.48, 4.8, 40], "600 K": [0.04, 0.4, 3.9, 32], "900 K": [0.031, 0.31, 3.1, 25]}, "c": {"300 K": [0.048, 0.48, 4.5, 31], "600 K": [0.035, 0.35, 3.4, 26], "900 K": [0.027, 0.27, 2.6, 22]}}, "fermi_level_above_the_conduction_band_bottom_eV": {"300 K": [-0.11, -0.05, 0.02, 0.14], "600 K": [-0.28, -0.16, -0.04, 0.12], "900 K": [-0.49, -0.31, -0.12, 0.08]}, "conductivity_mass_in_electron_masses": {"300 K": [0.71, 0.72, 0.75, 1.0], "600 K": [0.93, 0.94, 0.96, 1.2], "900 K": [1.2, 1.2, 1.2, 1.5]}, "seebeck_mass_in_electron_masses": {"300 K": [2.0, 2.0, 2.1, 2.1], "600 K": [2.1, 2.1, 2.1, 2.0], "900 K": [2.0, 2.0, 2.0, 1.8]}, "highest_power_factor_over_relaxation_time_1e10_W_per_m_K2_s": {"300 K": 17, "600 K": 33, "900 K": 39}, "doping_at_that_power_factor_per_cm3": {"300 K": 3e+20, "600 K": 4e+20, "900 K": 5e+20}, "seebeck_coefficient_at_that_power_factor_microvolt_per_K": {"300 K": -139, "600 K": -172, "900 K": -187}, "gap_of_these_bands_eV": 3.07}, "ground_state": {"method": "r²SCAN", "program": "dft", "energy_above_hull_meV_per_atom": 0, "magnetic_order": "none"}, "notes_on_the_results": {"notes": ["The bands are r²SCAN's, corrected by a fit to HSE06's own levels at 38 k-points. Near the edges the fit misses a point that is left out of it by about 2 meV, on average.", "The bands have a gap of 3.07 eV, against a gap of 2.63 eV in r²SCAN with spin–orbit coupling.", "Within 0.3 eV of their bottom, the conduction bands have minima at a point near k = (0.31, 0.3, 0) (4 valleys) and at a point near k = (0.31, 0, 0) (2 valleys, 0.05 eV higher). Here k is in the reciprocal axes of the conventional cell. Valleys with a barrier of under 15 meV between them count as one. Where two bands cross, the interpolation can make the crossing look like a valley.", "The sums count the calculated bands' states within 1.2 eV of the band edges, with BoltzTraP2's limit on the Fermi function's argument (fd._FD_XMAX) set to 60. For the second set, our script finds the mean squared velocity at each energy in bins of 0.005 meV, on up to eight randomly shifted k-meshes.", "BoltzTraP2 interpolated the bands from 603 k-points that symmetry leaves distinct, and misses further points near the edges by about 1 meV. The crystal's lattice planes lie up to 10.6 Å apart, so each k-point near a band edge was put on a line of 12 across the zone, at right angles to those planes. As a check, the sums were repeated with lines of half as many, and with a Fourier series that is smoother from one line to the next, each time with other random shifts. That changes the given tables of Seebeck coefficients and conductivities by 2% or less, with a coefficient's size taken as at least 86 μV/K and at most 500."]}, "run_times": {"this_property": ["r²SCAN+SOC single point with band energies, 8 runs (16 atoms, 36 k-points): from 11 s (bands at 4 k-points) to 66 s (bands at 90 k-points) on 16 vCPUs, summing to 3.8 min.", "Gaussian-process model of a hybrid's correction to the bands, 3 runs: 2 to 3 s each on 4 vCPUs (Intel Xeon), summing to 7 s.", "HSE06+SOC single point with band energies, 3 runs (16 atoms, 18 k-points, light settings): from 47 s (bands at 9 k-points) to 1.7 min (bands at 12 k-points) on 32 vCPUs, summing to 3.6 min.", "r²SCAN+SOC single point with band energies, 4 runs (16 atoms, 36 k-points, bands at 81 k-points): 37 s to 3.2 min each on 16 vCPUs (Intel Xeon), summing to 5.5 min.", "BoltzTraP2, band interpolation and Boltzmann transport, 3 runs (16 atoms, 12 bands): from 9 s (478 irreducible k-points) to 13 s (603 irreducible k-points) on 4 vCPUs (AMD EPYC), summing to 34 s.", "BoltzTraP2, band interpolation and search for valleys (16 atoms, 12 bands, 285 irreducible k-points): 2 s on 4 vCPUs (AMD EPYC).", "Together these used 4.4 vCPU-hours."]}}